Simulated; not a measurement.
{"material": "amorphous La₀.₅Ta₀.₅O₁.₇₁N₀.₁₉ on InGaAs₂", "family": "amorphous insulators on silicon, germanium and other cubic channels", "design": {"channel": "InGaAs2", "host": "Ta", "guest": "La", "share": 0.5, "nitrogen": 0.1}, "what": "one cell of amorphous La₀.₅Ta₀.₅O₁.₇₁N₀.₁₉", "formula": "La16Ta16N6O55", "method": "Quenched from the melt with the learned potential PET-MAD, which also gave the vibrations, and relaxed with its cell in r²SCAN (our DFT code). The gap with vibrations is from one snapshot, so its difference from the gap at rest is noisy. A gap is at Γ. It passes over one filled level for every 20 anions, and up to as many empty ones that are spread over fewer than ten atoms. The optical permittivity is from r²SCAN in VASP.", "check_against_measurements": {"summary": "This method failed its check, against internal photoemission from one group on 12 channels and photoemission from seven groups on silicon. Between channels, a change in the insulator's conduction edge over the channel's valence edge was 0.68 eV off (root mean square), where 0.5 was allowed and predicting no change gives 0.70. A change of insulator was 0.69 eV off for electrons, against 0.64, and 0.87 for holes, against 0.92. Without silica, both were about twice as far off as predicting no change. Against internal photoemission, the conduction edges of insulators other than silica lay 0.5 eV too low on silicon, on average, and 0.5 eV too high on germanium. Barriers for holes were 0.7 eV too high on average, and Al₂O₃'s and HfO₂'s on silicon 0.9 to 2.3 eV too high. Nine of the alloy channels weren't compared, SiGe among them. The channel's gap, which the barrier for electrons subtracts, is unchecked, as are the density, the permittivity and the bonds.", "properties": {}}, "caveats": ["By our own rule, a cell is partly crystallised if its cations' strongest Bragg peak is over half a perfect crystal's. Glassy ones have 0.15 to 0.4 of it, and some lie between.", "The hybrid's gaps of these glasses can miss those of real films by about 2 eV either way. Silica's is 9.9 eV against a measured 8.9 (Afanas'ev and Stesmans, 2000)."], "quench_ps": 13.8, "partly_crystallised": false, "density_g_cm3": 7.159, "optical_permittivity_zz": 4.419, "gap_ev": {"r2scan": 3.741, "hse06": 4.657, "dielectric_dependent_pbe0": 5.216, "dielectric_dependent_pbe0_with_vibrations": 4.996}, "cations": {"La": {"anions_around": 7.438, "median_bond_angstrom": 2.515}, "Ta": {"anions_around": 5.625, "median_bond_angstrom": 1.978}}, "largest_force_left_ev_angstrom": 0.03, "structure_from_learned_potential": {"lattice_angstrom": [[11.183, 0.0, 0.0], [0.0, 11.183, 0.0], [0.0, 0.0, 11.183]], "sites_fractional": [["O", 0.4454, 0.1629, 0.9841], ["O", 0.578, 0.0347, 0.4236], ["O", 0.9245, 0.9369, 0.8856], ["La", 0.1077, 0.8668, 0.9886], ["O", 0.6517, 0.1477, 0.1842], ["La", 0.7769, 0.1183, 0.3612], ["Ta", 0.6684, 0.5786, 0.0289], ["Ta", 0.4363, 0.8184, 0.1017], ["N", 0.9276, 0.0972, 0.7156], ["O", 0.8824, 0.5328, 0.6787], ["O", 0.5267, 0.6739, 0.0994], ["N", 0.1534, 0.6505, 0.805], ["O", 0.6089, 0.3347, 0.0381], ["La", 0.8183, 0.3128, 0.6516], ["Ta", 0.5247, 0.3768, 0.5329], ["O", 0.6272, 0.4294, 0.6785], ["N", 0.292, 0.7859, 0.6078], ["O", 0.816, 0.1331, 0.9833], ["O", 0.7449, 0.9167, 0.2937], ["Ta", 0.7168, 0.8172, 0.4268], ["La", 0.8234, 0.3221, 0.0782], ["O", 0.6793, 0.2006, 0.7579], ["O", 0.9442, 0.9486, 0.1328], ["O", 0.3496, 0.6666, 0.4098], ["O", 0.8881, 0.765, 0.4138], ["O", 0.4535, 0.2469, 0.629], ["O", 0.2284, 0.2644, 0.4531], ["Ta", 0.3096, 0.3033, 0.3083], ["O", 0.2412, 0.1329, 0.6723], ["O", 0.3238, 0.8097, 0.9783], ["La", 0.1847, 0.8127, 0.3839], ["O", 0.1734, 0.9443, 0.194], ["O", 0.979, 0.4646, 0.1691], ["N", 0.4072, 0.8662, 0.2657], ["O", 0.7107, 0.5057, 0.1712], ["Ta", 0.2694, 0.315, 0.654], ["Ta", 0.4322, 0.0075, 0.3537], ["O", 0.9477, 0.7828, 0.6903], ["O", 0.3119, 0.3456, 0.8172], ["O", 0.1779, 0.4674, 0.0018], ["Ta", 0.1302, 0.7586, 0.6805], ["O", 0.5442, 0.9265, 0.051], ["N", 0.4577, 0.3642, 0.3685], ["O", 0.0804, 0.6631, 0.5398], ["Ta", 0.1492, 0.5657, 0.1491], ["La", 0.2254, 0.2578, 0.0002], ["Ta", 0.2843, 0.9641, 0.6638], ["O", 0.9186, 0.2092, 0.2208], ["O", 0.7123, 0.9155, 0.779], ["Ta", 0.4362, 0.6965, 0.5563], ["La", 0.0205, 0.3607, 0.3451], ["Ta", 0.0549, 0.0645, 0.1967], ["O", 0.5394, 0.5556, 0.5009], ["La", 0.4829, 0.5684, 0.2909], ["La", 0.066, 0.1206, 0.5435], ["La", 0.0057, 0.5182, 0.8758], ["O", 0.3814, 0.3382, 0.1383], ["O", 0.6602, 0.2755, 0.5004], ["Ta", 0.5136, 0.2229, 0.1193], ["O", 0.8953, 0.5213, 0.4213], ["La", 0.8781, 0.657, 0.2279], ["Ta", 0.8622, 0.933, 0.7136], ["O", 0.3251, 0.999, 0.4795], ["Ta", 0.9101, 0.6349, 0.5409], ["La", 0.3395, 0.6051, 0.8932], ["La", 0.7528, 0.9437, 0.0496], ["La", 0.5342, 0.3174, 0.8356], ["O", 0.7519, 0.7041, 0.5725], ["O", 0.1772, 0.905, 0.7849], ["O", 0.5486, 0.5367, 0.9093], ["O", 0.7861, 0.5041, 0.9276], ["La", 0.5952, 0.0552, 0.6442], ["O", 0.1676, 0.212, 0.213], ["O", 0.9698, 0.3004, 0.9001], ["Ta", 0.9557, 0.1245, 0.891], ["O", 0.2984, 0.6394, 0.1376], ["N", 0.0903, 0.0936, 0.994], ["O", 0.6681, 0.6931, 0.3299], ["O", 0.1068, 0.342, 0.6526], ["La", 0.6732, 0.6189, 0.7388], ["O", 0.0139, 0.0386, 0.3572], ["O", 0.7837, 0.9584, 0.5511], ["O", 0.1151, 0.9218, 0.5653], ["O", 0.4685, 0.6561, 0.72], ["O", 0.9068, 0.2444, 0.4786], ["O", 0.5494, 0.8145, 0.5161], ["O", 0.043, 0.6623, 0.0462], ["O", 0.7572, 0.7197, 0.038], ["O", 0.215, 0.4438, 0.2725], ["O", 0.4316, 0.9727, 0.7312], ["O", 0.3545, 0.4461, 0.5932], ["O", 0.0856, 0.6617, 0.2785], ["O", 0.4015, 0.144, 0.2559]]}, "structure_after_r2scan": {"lattice_angstrom": [[11.268, -0.554, -0.043], [-0.554, 10.883, -0.563], [-0.043, -0.563, 11.561]], "sites_fractional": [["O", 0.4958, 0.184, 0.9901], ["O", 0.5933, 0.0297, 0.4141], ["O", 0.9159, 0.929, 0.8746], ["La", 0.1274, 0.8637, 0.9586], ["O", 0.6643, 0.1923, 0.1853], ["La", 0.7805, 0.0915, 0.3288], ["Ta", 0.6722, 0.5631, 0.0246], ["Ta", 0.43, 0.7989, 0.1197], ["N", 0.9395, 0.0853, 0.7163], ["O", 0.8854, 0.5452, 0.6967], ["O", 0.5207, 0.6588, 0.1], ["N", 0.1554, 0.6742, 0.8039], ["O", 0.6019, 0.408, 0.1151], ["La", 0.8164, 0.3104, 0.6279], ["Ta", 0.5463, 0.3753, 0.5257], ["O", 0.6448, 0.4091, 0.6811], ["N", 0.3167, 0.8038, 0.6173], ["O", 0.8091, 0.1435, 0.9582], ["O", 0.7408, 0.8637, 0.319], ["Ta", 0.7106, 0.7637, 0.4408], ["La", 0.8252, 0.33, 0.088], ["O", 0.6746, 0.177, 0.7174], ["O", 0.8686, 0.969, 0.1303], ["O", 0.3601, 0.6382, 0.4317], ["O", 0.8791, 0.7189, 0.4187], ["O", 0.4286, 0.2919, 0.6129], ["O", 0.2083, 0.2809, 0.4673], ["Ta", 0.2979, 0.2951, 0.3242], ["O", 0.2175, 0.1565, 0.6543], ["O", 0.3224, 0.7937, 0.9954], ["La", 0.2246, 0.7718, 0.3914], ["O", 0.0996, 0.9095, 0.1585], ["O", 0.038, 0.4259, 0.1457], ["N", 0.3959, 0.8661, 0.2785], ["O", 0.7856, 0.587, 0.1463], ["Ta", 0.2528, 0.3488, 0.6563], ["Ta", 0.4436, 0.0233, 0.3533], ["O", 0.9776, 0.7964, 0.6708], ["O", 0.3053, 0.3546, 0.813], ["O", 0.195, 0.4993, 0.989], ["Ta", 0.1528, 0.7626, 0.6752], ["O", 0.5439, 0.9212, 0.0871], ["N", 0.4535, 0.364, 0.3796], ["O", 0.09, 0.6464, 0.5393], ["Ta", 0.1298, 0.5832, 0.1353], ["La", 0.1953, 0.2925, 0.0275], ["Ta", 0.2837, 0.0034, 0.652], ["O", 0.9253, 0.2134, 0.2158], ["O", 0.7069, 0.8996, 0.7678], ["Ta", 0.4275, 0.6729, 0.5867], ["La", 0.0259, 0.3728, 0.3548], ["Ta", 0.0281, 0.0619, 0.1755], ["O", 0.5507, 0.5519, 0.5553], ["La", 0.4545, 0.5473, 0.2705], ["La", 0.0454, 0.0928, 0.5212], ["La", 0.0127, 0.5072, 0.8522], ["O", 0.3686, 0.3343, 0.1539], ["O", 0.6704, 0.2821, 0.4764], ["Ta", 0.5194, 0.25, 0.138], ["O", 0.8884, 0.4754, 0.4676], ["La", 0.9059, 0.7729, 0.22], ["Ta", 0.8617, 0.9164, 0.701], ["O", 0.36, 0.0229, 0.4905], ["Ta", 0.9164, 0.6278, 0.5529], ["La", 0.3541, 0.5898, 0.8691], ["La", 0.72, 0.935, 0.981], ["La", 0.5283, 0.2841, 0.808], ["O", 0.7694, 0.7092, 0.5977], ["O", 0.1828, 0.932, 0.7692], ["O", 0.5432, 0.5031, 0.8984], ["O", 0.7744, 0.458, 0.9353], ["La", 0.592, 0.9984, 0.6284], ["O", 0.1631, 0.1877, 0.2308], ["O", 0.0044, 0.2969, 0.9101], ["Ta", 0.9557, 0.1201, 0.8875], ["O", 0.2889, 0.6536, 0.1812], ["N", 0.0767, 0.0917, 0.0056], ["O", 0.6393, 0.6307, 0.3524], ["O", 0.0954, 0.3776, 0.6795], ["La", 0.6721, 0.6158, 0.7501], ["O", 0.9842, 0.0127, 0.3319], ["O", 0.7944, 0.9457, 0.5516], ["O", 0.147, 0.9194, 0.5392], ["O", 0.4857, 0.6962, 0.7487], ["O", 0.9144, 0.2242, 0.4645], ["O", 0.56, 0.79, 0.5306], ["O", 0.0365, 0.6683, 0.041], ["O", 0.7176, 0.71, 0.9547], ["O", 0.2302, 0.4381, 0.2971], ["O", 0.4242, 0.0596, 0.7339], ["O", 0.322, 0.5174, 0.6413], ["O", 0.0682, 0.6553, 0.2778], ["O", 0.4103, 0.1448, 0.2517]]}, "run_times": ["r²SCAN and HSE06 on the channel's crystal in our DFT code (8 atoms): 279 s on 16 vCPUs (AMD EPYC).", "melt, quench and vibrations of the glass with PET-MAD, 6 runs (93 atoms): 976 to 1,586 s each on 4 vCPUs (Intel Xeon).", "r²SCAN relaxation of the glass in our DFT code, 6 runs (93 atoms): 315 to 918 s each on 16 vCPUs (Intel Xeon).", "levels of the glass in our DFT code, once with HSE06 and twice with dielectric-dependent PBE0, 6 runs (93 atoms): 209 to 682 s each on 16 vCPUs (AMD EPYC, Intel Xeon).", "melt and quench of the insulator on the channel with PET-MAD, 10 runs (233 atoms): 762 to 1,002 s each on 16 vCPUs (AMD EPYC, Intel Xeon).", "r²SCAN relaxation of the stack in our DFT code, 10 runs (233 atoms): 373 to 874 s each on 16 vCPUs (Intel Xeon)."]}